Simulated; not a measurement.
{"formula": "BaIr0.25Rh0.75In2", "space_group": "Cmcm", "property": "random alloy", "of": {"alloy": "BaIr1-xRhxIn2", "x": 0.75}, "method": {"name": "r²SCAN on a special quasirandom cell of 64 atoms, at 0 K and without the entropy of mixing", "program": "The DFT code, and icet 4.0 for the arrangement", "known_error": "We have no test on such alloys, and in our tests on eight alloys of two metals, the mixing energy missed the measured or fitted one by 17 meV per atom on average, and by 48 in Cu–Au."}, "notes": ["Neither end member was found to have moments, and the cell was calculated without spin.", "The cell holds only 4 Ir atoms, so it is a rough stand-in for a random alloy.", "The distances are means over each shared site's 7 nearest atoms.", "The formation energy is relative to bcc Ba, fcc Rh, fcc Ir and tetragonal In."], "structure": {"cell": {"a": 4.513, "b": 11.579, "c": 8.029}, "sites": [["Ba", "4c", 0, 0.0494, 0.25], [{"Ir": 0.25, "Rh": 0.75}, "4c", 0, 0.7845, 0.25], ["In", "8f", 0, 0.3318, 0.0555]], "relaxed_in": "r²SCAN", "starting_structure": "one between the relaxed BaIrIn2 and BaRhIn2, both begun in the structure of BaIrIn2, which is a measured one from the Crystallography Open Database"}, "values": {"mixing_energy_meV_per_atom": 1.2, "interaction_parameter_eV_per_shared_site": 0.026, "formation_energy_eV_per_atom": -0.568, "density_g_per_cm3": 7.79, "volume_Å3_per_atom": 26.22, "volume_above_vegards_law_percent": 0.1, "mean_nearest_neighbour_distances_Å": {"Ba–Ir": 3.1, "Ba–Rh": 3.06, "Ir–In": 2.8, "Rh–In": 2.8}}, "ground_state": {"method": "r²SCAN", "program": "dft", "energy_above_hull_meV_per_atom": 10}, "notes_on_the_results": {"notes": ["Among measured and predicted phases the hull is of BaRhIn2 (Cmcm), BaIn2 (Imma), RhIn (Pm-3m) and BaIr2 (P4_332), and lies 9 meV per atom below the end members in this structure, from which the mixing energy is taken.", "The mixing energy takes the end members on their usual meshes, and would be 0.7 meV per atom with them on the cell's own k-points. In our tests on small cells of metals, the k-points left errors of up to 4 meV per atom in the mixing energy.", "The structure is the supercell's average, in BaIrIn2's symmetry, and the atoms lie up to 0.04 Å from its sites. A learned potential took the relaxation's first steps, and DFT finished it."]}, "run_times": {"this_property": ["r²SCAN single point, 7 runs (8 atoms): from 10 s (162 k-points, light settings) to 23 s (162 k-points, spin-polarised, light settings) on 4 vCPUs (AMD EPYC), summing to 1.8 min.", "r²SCAN single point, 4 runs (16 atoms, 96 k-points, spin-polarised, light settings): 9 to 14 s each on 16 vCPUs (AMD EPYC), summing to 45 s.", "r²SCAN relaxation, 2 runs (8 atoms): 11 s (240 k-points, 6 steps) and 11 s (480 k-points, 4 steps) on 16 vCPUs (AMD EPYC).", "r²SCAN single point with band energies (8 atoms, 240 k-points, bands at 172 k-points): 11 s on 16 vCPUs (AMD EPYC).", "r²SCAN single point with density of states (8 atoms, 96 k-points, 768-point k-mesh for the density of states): 20 s on 4 vCPUs (AMD EPYC).", "r²SCAN+SOC single point with density of states (8 atoms, 96 k-points, 768-point k-mesh for the density of states): 24 s on 16 vCPUs (AMD EPYC).", "The learned potential PET-MAD, first guess at the structure, which DFT may not use (8 atoms): 9 s on 4 vCPUs (AMD EPYC).", "r²SCAN single point, 7 runs (8 atoms): from 11 s (162 k-points, light settings) to 24 s (162 k-points, spin-polarised, light settings) on 4 vCPUs (AMD EPYC), summing to 1.9 min.", "r²SCAN single point, 7 runs: from 10 s (16 atoms, 96 k-points, spin-polarised, light settings) to 3.6 min (64 atoms, 60 k-points) on 16 vCPUs (AMD EPYC), summing to 5.2 min.", "r²SCAN relaxation, 3 runs: from 10 s (8 atoms, 240 k-points, 6 steps) to 4.5 min (64 atoms, 36 k-points, 4 steps) on 16 vCPUs (AMD EPYC), summing to 4.9 min.", "r²SCAN single point with band energies (8 atoms, 240 k-points, bands at 172 k-points): 13 s on 16 vCPUs (AMD EPYC).", "The learned potential PET-MAD, relaxations of the shaken end members, with the choice of their supercell (64 atoms): 81 s on 4 vCPUs (AMD EPYC).", "icet and the learned potential PET-MAD, search for a special quasirandom structure, and its relaxation to start DFT from (64 atoms): 53 s on 4 vCPUs (AMD EPYC).", "Together these used 3.7 vCPU-hours.", "Of these, the runs added for a random alloy's supercell (methods run: r²SCAN, a learned potential) used 3.5 vCPU-hours.", "A calculation may also rest on runs that weren't added for it.", "Its runs, timed or not, include those on its pure end members."]}}